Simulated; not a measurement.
{"formula": "Ce2Ni5Zn2", "space_group": "R-3m", "property": "electric field gradients and quadrupole couplings", "method": {"name": "r²SCAN", "program": "our DFT code", "known_error": "In our tests on 74 crystals, none a known magnet or with a U, 83 quadrupole couplings lay typically 10% from the measured ones, but small ones can be far off, and in four salts with nearly degenerate d orbitals Fe's Mössbauer splittings were mostly 1.6 to 3 times too large."}, "notes": ["The gradients are for atoms at rest. Vzz is the tensor's principal value of largest size. A coupling is the size of eQVzz/h, for the isotope's tabulated quadrupole moment Q (Stone, IAEA, INDC(NDS)-0833, 2021). A site's number counts its element's sites in the structure's order.", "Spin–orbit coupling is left out, which can move the gradients at and beside Ce. In our tests it moved some heavy elements' by next to nothing, and Bi's in Bi₂Se₃ by over half.", "The remaining notes are on the crystal's structure and ground state.", "r²SCAN leaves the 4f electron of trivalent Ce at the Fermi level, which can make an insulator a metal. A partly filled 4f shell has several states in r²SCAN, and a calculation can end in one that is up to 0.1 eV per atom above the lowest.", "r²SCAN can give a metal moments that are too large, or that the real one lacks, and can choose the wrong order."], "caution": "Some of these results are doubtful; see the notes after them.", "values": {"sites": {"Ce1": {"Vzz_1e21_V_per_m2": null}, "Ce2": {"Vzz_1e21_V_per_m2": null}, "Ni1": {"Vzz_1e21_V_per_m2": -1.51, "asymmetry": 0.39, "isotope": "61Ni", "quadrupole_coupling_size_MHz": 5.92, "highest_NQR_line_MHz": 3.03}, "Ni2": {"Vzz_1e21_V_per_m2": 0.43, "asymmetry": 0.74, "isotope": "61Ni", "quadrupole_coupling_size_MHz": 1.7, "highest_NQR_line_MHz": 0.926}, "Ni3": {"Vzz_1e21_V_per_m2": 5.1, "asymmetry": 0.86, "isotope": "61Ni", "quadrupole_coupling_size_MHz": 20.0, "highest_NQR_line_MHz": 11.2}, "Zn1": {"Vzz_1e21_V_per_m2": -4.81, "asymmetry": 0.0, "Vzz_axis": "along c", "isotope": "67Zn", "quadrupole_coupling_size_MHz": 14.2, "highest_NQR_line_MHz": 4.26}, "Zn2": {"Vzz_1e21_V_per_m2": 5.1, "asymmetry": 0.69, "Vzz_axis": "at right angles to c", "isotope": "67Zn", "quadrupole_coupling_size_MHz": 15.0, "highest_NQR_line_MHz": 4.19}}}, "structure": {"cell": {"a": 5.01, "c": 36.908}, "sites": [["Ce", "6c", 0, 0, 0.3548], ["Ce", "6c", 0, 0, 0.4432], ["Ni", "6c", 0, 0, 0.1106], ["Ni", "6c", 0, 0, 0.2231], ["Ni", "18h", 0.1658, 0.8342, 0.723], ["Zn", "3a", 0, 0, 0], ["Zn", "9d", 0.5, 0, 0.5]], "relaxed_in": "r²SCAN", "starting_structure": "a measured one from the Crystallography Open Database"}, "ground_state": {"method": "r²SCAN", "program": "our DFT code", "energy_above_hull_meV_per_atom": 42, "magnetic_order": "ferromagnetic", "kind_of_order_is_decided_in_this_method": false}, "notes_on_the_results": {"notes": ["In 10²¹ V/m², Vzz comes out as +5.72 (asymmetry 0.09) at Ce1 and +13.5 (asymmetry 0.55) at Ce2. That isn't given as a value, since the f shell may be partly filled, and this calculation can't be relied on for which of its orbitals are filled.", "The gradient at Ni1, Ni2 and Ni3 is less sure than the known error says. In our repeats of gradients over 0.3 × 10²¹ V/m² that passed our other checks, our DFT code's and VASP's sizes differed by over a quarter at 17 of 48 sites of Ni and 12 of 44 of Ir, against 4% of all others.", "At Ni1, Ni2 and Ni3, a coarser mesh of k-points may change the gradient by up to a quarter, or by 0.04 × 10²¹ V/m² where it is small.", "The gradients are those of the magnetic state, whose order, uneven filling of the orbitals or slight distortion can give a site a gradient or an asymmetry that the structure's symmetry forbids. Where it makes a site's atoms differ, the largest is given. Vzz runs from +4.69 to +5.10 at Zn2. An NQR line leaves out the hyperfine field of that order, which would split it.", "Where the asymmetry is near 1, Vzz's sign and axis say little.", "The remaining notes are on the crystal's structure and ground state.", "The magnetic order is undecided, since the lowest states are too close to rank with confidence."]}, "run_times": {"this_property": ["Our DFT code, r²SCAN single point with electric field gradients (36 atoms, 200 k-points, spin-polarised): 25 min on 16 vCPUs (AMD EPYC).", "Our DFT code, r²SCAN single point with electric field gradients (36 atoms, 120 k-points, spin-polarised): 28 min on 32 vCPUs (Intel Xeon).", "Together these used 22 vCPU-hours."]}}